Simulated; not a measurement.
{"formula": "HfPd", "space_group": "Pm-3m", "property": "surface energy and work function", "of": {"face": "(1 0 0)", "termination": "half a plane of Pd, with Hf at 1.66 Å beneath it as cut"}, "method": {"name": "r²SCAN on a slab", "program": "dft", "known_error": "In our r²SCAN tests, work functions were 0.2 eV too low on average and up to 0.7 (37 faces of 16 crystals), and five elements' mean surface energies within 21% of measurement; compounds' are untested."}, "notes": ["The surface stress is rough: in our test on one face of a metal, it went from 0.8 to 1.9 N/m with the mesh and the thickness.", "The cut leaves half of one plane on each side, and a face that ends in a whole plane can have very different values.", "The cut breaks 36.5 Hf–Pd (2.87 Å), 27.4 Pd–Pd (3.31 Å) and 9.1 Hf–Hf (3.31 Å) bonds per nm², for the two new faces together.", "The slab is bare and stoichiometric. A learned potential (PET-OMat) chose its cut and starting positions, from which r²SCAN relaxed it. A reconstruction may have been missed, and no other thickness was tried.", "The values leave out spin–orbit coupling."], "structure": {"cell": {"a": 3.309}, "sites": [["Hf", "1a", 0, 0, 0], ["Pd", "1b", 0.5, 0.5, 0.5]], "relaxed_in": "r²SCAN", "starting_structure": "a calculated one from the Open Quantum Materials Database", "slab": {"atoms": 20, "thickness_A": 16.5, "surface_cell": {"a": 4.68, "b": 4.68, "gamma": 90.0}}}, "values": {"surface_energy_J_per_m2": 1.77, "work_function_eV": 4.31, "tensile_surface_stress_averaged_over_directions_N_per_m": 1.4, "outer_atoms_move_out_from_slab_middle_A": {"Pd": -0.22}}, "ground_state": {"method": "r²SCAN", "program": "dft", "energy_above_hull_meV_per_atom": 87, "magnetic_order": "none"}, "notes_on_the_results": {"notes": ["Another cut of this face gives 2.0 J/m², as the mean of its two sides.", "The remaining notes are on the crystal's structure and ground state.", "The crystal lies 87 meV per atom above another structure of this formula, one built by analogy in space group Cmcm."]}, "run_times": {"this_property": ["The learned potential PET-OMat, first guess at the structure, which DFT may not use (2 atoms): 9 s on 4 vCPUs (AMD EPYC).", "The learned potential PET-OMat, screening and relaxations of candidate slabs, 3 runs (at most 112 atoms): from 38 s (1 face) to 3.3 min (7 faces) on 16 vCPUs (AMD EPYC), summing to 4.7 min.", "r²SCAN relaxation in a fixed cell, 5 runs (cell with vacuum): from 15 s (10 atoms, 121 k-points, 4 steps) to 67 s (32 atoms, 40 k-points, 5 steps) on 16 vCPUs (AMD EPYC), summing to 3.0 min.", "r²SCAN single point, 4 runs (cell with vacuum): from 25 s (20 atoms, 144 k-points) to 82 s (32 atoms, 84 k-points) on 16 vCPUs, summing to 3.5 min.", "r²SCAN single point, 6 runs: from 12 s (2 atoms, 5,780 k-points) to 71 s (4 atoms, 2,856 k-points) on 4 vCPUs (AMD EPYC), summing to 3.6 min.", "Together these used 3.2 vCPU-hours.", "These runs were for 5 cuts of its faces together."]}}